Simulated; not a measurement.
{"formula": "C3H3KO3", "space_group": "P2_1/c", "property": "Seebeck coefficient against doping and temperature", "of": {"carriers": "holes"}, "method": {"name": "Boltzmann equation at a constant relaxation time, on r²SCAN's bands with spin–orbit coupling and without rVV10", "program": "The DFT code and BoltzTraP2 26.3.1", "known_error": "In our only tests with gaps over 1 eV in r²SCAN, on three oxides and TiCoSb, whose gaps reach 2.2 eV, it fell short of all 14 measured coefficients, typically by a third. Our checks add no k-points between the lines that a note describes, so a value can occasionally be off by several times what they show, above all where many bands cross near an edge, as in a supercell."}, "notes": ["Each mass is that of one parabolic band with as many holes and the same conductivity or Seebeck coefficient.", "The values without an axis are for grains of all orientations side by side. In so low a symmetry the axes are the conductivity's principal ones, which are found anew at each doping and temperature.", "While one sign of carrier conducts, the coefficient depends on how the relaxation time changes with energy, and not on its length. The second set of values has scattering in proportion to the density of states, which in doped crystals missed measurements by more, nearly always falling short, and sometimes had the wrong sign.", "The highest power factor is sought among the dopings of 10¹⁷ to 10²¹ per cm³ that give the coefficient the carriers' own sign, and leave the Fermi level within 0.5 eV of the gap.", "Doping only moves the Fermi level in the static crystal's bands, which is crude at 10²¹ per cm³. Phonon drag and polarons are left out, and whether the crystal can be so doped or so heated isn't calculated.", "The remaining notes are on the crystal's structure and ground state.", "The gap in r²SCAN+rVV10 is typically 20 to 30% too narrow, by our tests."], "caution": "Some of these results are doubtful; see the notes after them.", "values": {"net_doping_per_cm3": [1e+18, 1e+19, 1e+20, 1e+21], "seebeck_coefficient_microvolt_per_K": {"300 K": [774, 575, 377, 176], "600 K": [807, 608, 409, 208], "900 K": [822, 623, 424, 223]}, "seebeck_coefficient_with_scattering_by_density_of_states_microvolt_per_K": {"300 K": [767, 569, 371, 175], "600 K": [808, 609, 411, 210], "900 K": [827, 628, 430, 229]}, "seebeck_coefficient_by_axis_microvolt_per_K": {"best conducting": {"300 K": [765, 567, 368, 166], "600 K": [795, 597, 398, null], "900 K": [null, null, null, null]}, "second": {"300 K": [null, null, null, null], "600 K": [null, null, null, null], "900 K": [null, null, null, null]}, "third": {"300 K": [null, null, null, null], "600 K": [null, null, null, null], "900 K": [null, null, null, null]}}, "conductivity_over_relaxation_time_1e18_per_ohm_m_s": {"300 K": [null, null, null, null], "600 K": [null, null, null, null], "900 K": [null, null, null, null]}, "conductivity_over_relaxation_time_by_axis_1e18_per_ohm_m_s": {"best conducting": {"300 K": [0.0029, 0.029, 0.29, 2.6], "600 K": [0.0017, 0.017, 0.17, 1.6], "900 K": [null, null, null, null]}, "second": {"300 K": [null, null, null, null], "600 K": [null, null, null, null], "900 K": [null, null, null, null]}, "third": {"300 K": [null, null, null, null], "600 K": [null, null, null, null], "900 K": [null, null, null, null]}}, "fermi_level_below_the_valence_band_top_eV": {"300 K": [-0.19, -0.13, -0.07, 0.0], "600 K": [-0.41, -0.29, -0.18, -0.05], "900 K": [-0.65, -0.47, -0.3, -0.11]}, "conductivity_mass_in_electron_masses": {"300 K": [null, null, null, null], "600 K": [null, null, null, null], "900 K": [null, null, null, null]}, "seebeck_mass_in_electron_masses": {"300 K": [8.8, 8.8, 8.7, 7.8], "600 K": [5.7, 5.6, 5.6, 5.1], "900 K": [4.2, 4.2, 4.2, 3.9]}, "highest_power_factor_over_relaxation_time_1e10_W_per_m_K2_s": {"300 K": null, "600 K": null, "900 K": null}, "doping_at_that_power_factor_per_cm3": {"300 K": null, "600 K": null, "900 K": null}, "seebeck_coefficient_at_that_power_factor_microvolt_per_K": {"300 K": null, "600 K": null, "900 K": null}, "gap_of_these_bands_eV": 2.83}, "structure": {"cell": {"a": 3.891, "b": 5.828, "c": 21.342, "beta": 95.84}, "sites": [["K", "4e", 0.1712, 0.1291, 0.1934], ["H", "4e", 0.2241, 0.709, 0.0012], ["H", "4e", 0.3224, 0.5789, 0.5617], ["H", "4e", 0.342, 0.2292, 0.9678], ["C", "4e", 0.3772, 0.5738, 0.093], ["C", "4e", 0.391, 0.7463, 0.5435], ["C", "4e", 0.4012, 0.114, 0.343], ["O", "4e", 0.2009, 0.0984, 0.5855], ["O", "4e", 0.3165, 0.1825, 0.8302], ["O", "4e", 0.3326, 0.5594, 0.8095]], "relaxed_in": "r²SCAN+rVV10", "starting_structure": "a measured one from the Crystallography Open Database"}, "ground_state": {"method": "r²SCAN+rVV10", "program": "dft", "energy_above_hull_meV_per_atom": 174, "magnetic_order": "none"}, "notes_on_the_results": {"notes": ["The holes are so heavy that they may hop rather than move in bands, which the calculation assumes.", "The bands have a gap of 2.83 eV, against a gap of 2.83 eV without spin–orbit coupling.", "The sums count the calculated bands' states within 1.2 eV of the band edges, with BoltzTraP2's limit on the Fermi function's argument (fd._FD_XMAX) set to 60. For the second set, our script finds the mean squared velocity at each energy in bins of 0.005 meV, on up to eight randomly shifted k-meshes.", "BoltzTraP2 interpolated the bands from 625 k-points that symmetry leaves distinct, and misses further points near the edges by about 1 meV. The crystal's lattice planes lie up to 21.2 Å apart, so each k-point near a band edge was put on a line of 16 across the zone, at right angles to those planes. As a check, the sums were repeated with lines of half as many, and with a Fourier series that is smoother from one line to the next, each time with other random shifts. That changes the given tables of Seebeck coefficients and conductivities by 5% or less, with a coefficient's size taken as at least 86 μV/K and at most 500. Any that it changes by over 5%, or doesn't give, is null, as is an axis's coefficient wherever its conductivity is. So is any mass or power factor that rests on one, or itself changes by over 10%, or whose best doping isn't settled.", "The remaining notes are on the crystal's structure and ground state.", "Its volume ends 6% smaller than in the measured structure from which it began. The calculation leaves out thermal and zero-point expansion."]}, "run_times": {"this_property": ["r²SCAN single point (40 atoms, 20 k-points): 14 s on 4 vCPUs (AMD EPYC).", "r²SCAN single point (40 atoms, 80 k-points): 12 s on 16 vCPUs (AMD EPYC).", "r²SCAN single point with band energies, 3 runs (40 atoms, 20 k-points): from 7 s (bands at 20 k-points) to 13 s (bands at 61 k-points) on 16 vCPUs (AMD EPYC), summing to 29 s.", "r²SCAN+SOC single point with band energies, 2 runs (40 atoms, 20 k-points): 30 s (bands at 27 k-points) and 68 s (bands at 74 k-points) on 16 vCPUs (Intel Xeon).", "r²SCAN+SOC single point with band energies, 3 runs (40 atoms, 20 k-points, bands at 190 k-points): 1.8 to 4.5 min each on 16 vCPUs (Intel Xeon), summing to 10 min.", "BoltzTraP2, band interpolation and Boltzmann transport, 3 runs (40 atoms, 12 bands): from 8 s (317 irreducible k-points) to 42 s (625 irreducible k-points) on 4 vCPUs (AMD EPYC), summing to 88 s.", "Together these used 3.4 vCPU-hours."]}}